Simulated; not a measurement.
{"formula": "CrSbO4", "space_group": "P2_1/c", "property": "magnetic ground state among collinear orders", "method": {"name": "r²SCAN+U (U = 1 eV on Cr)", "program": "dft", "known_error": "On oxides and halides with a U in our tests, it told rightly whether a magnet has a net moment or is an antiferromagnet in 158 of 184, missed measured ordered moments by 0.3 μB on average, and gave an order to 10 of 11 that really have none. Its competing phases and elements may have used any of our builds. Put on one zero, their energies agreed within 0.13 meV per atom in nine of ten, but about one magnetic run in fifty ended in another state."}, "notes": ["The moments are spins alone, and a site's is that within a sphere whose radius is about 0.4 of its atom's shortest bond.", "The values with spin–orbit coupling rest on a further run, with no atom moved and the spins started along c. All the others leave it out.", "In our tests on oxides, the gap in r²SCAN with a U missed measured ones by 0.5 eV on average, and was about as often too wide as too narrow."], "caution": "Some of these results are doubtful; see the notes after them.", "values": {"magnetic_order": "antiferromagnetic", "kind_of_order_is_decided_in_this_method": true, "net_moment_μB_per_formula_unit": 0.0, "site_moments_μB": {"Cr": [2.43, -2.43]}, "with_spin_orbit": {"sizes_of_spin_moments_μB": {"Cr": 2.43}}, "without_it_on_the_same_k_points": {"sizes_of_spin_moments_μB": {"Cr": 2.43}}, "list_of_orders": [{"order": "the ground state's order (spins opposed in all of the Cr–Cr pairs at 3.61 Å, none at 4.61 Å and all at 5.51 Å)", "energy_meV_per_magnetic_atom": -8.5}, {"order": "spins opposed in all of the Cr–Cr pairs at 3.61 Å, none at 4.61 Å and none at 5.51 Å", "energy_meV_per_magnetic_atom": -7.1}, {"order": "spins opposed in half of the Cr–Cr pairs at 3.61 Å, all at 4.61 Å and none at 5.51 Å", "energy_meV_per_magnetic_atom": -5.4}, {"order": "spins opposed in half of the Cr–Cr pairs at 3.61 Å, all at 4.61 Å and all at 5.51 Å", "energy_meV_per_magnetic_atom": -5.0}, {"order": "parallel spins", "energy_meV_per_magnetic_atom": 0}]}, "structure": {"cell": {"a": 5.512, "b": 4.615, "c": 5.563, "beta": 112.89}, "sites": [["Cr", "2a", 0, 0, 0], ["Sb", "2d", 0.5, 0, 0.5], ["O", "4e", 0.158, 0.1936, 0.3487], ["O", "4e", 0.3467, 0.6976, 0.6551]], "relaxed_in": "r²SCAN+U (U = 1 eV on Cr)", "starting_structure": "a calculated one from the Alexandria database"}, "ground_state": {"method": "r²SCAN+U", "program": "dft", "energy_above_hull_meV_per_atom": 0}, "notes_on_the_results": {"notes": ["By their coarse meshes of k-points, the list's energies can be several meV off.", "Spins are opposed in all of the Cr–Cr pairs at 3.61 Å and in none at 4.61 Å. The spins form alternating (1 0 −2) layers, 2.8 Å apart.", "This is the lowest state found from 11 collinear starts. The list's distances and energies, per Cr, are from rougher runs with fewer k-points, on the structure relaxed from parallel spins. With the full k-points, and relaxed only where that promised a gain, this state lies 8.5 meV per Cr below parallel spins. Relaxing this order promised next to no gain, so its structure is the one to which the parallel start relaxed. The list leaves out further states, from −4.6 up."]}}